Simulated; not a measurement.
{"formula": "KZnGaF6", "space_group": "Imma", "property": "electric field gradients and quadrupole couplings", "method": {"name": "r²SCAN", "program": "dft", "known_error": "In our tests on 74 crystals, 83 quadrupole couplings of various elements lay typically 10% from the measured ones, and within 25% four times in five, though small ones can be far off."}, "notes": ["The gradients are for atoms at rest. Vzz is the tensor's principal value of largest size. A coupling is the size of eQVzz/h, for the isotope's tabulated quadrupole moment Q (Stone, IAEA, INDC(NDS)-0833, 2021). A site's number counts its element's sites in the structure's order.", "The remaining notes are on the crystal's structure and ground state.", "The gap of a halide in r²SCAN is typically 25 to 35% too narrow, by our tests."], "caution": "Some of these results are doubtful; see the notes after them.", "structure": {"cell": {"a": 7.083, "b": 7.294, "c": 10.282}, "sites": [["K", "4e", 0, 0.25, 0.5972], ["Zn", "4c", 0.25, 0.25, 0.25], ["Ga", "4a", 0, 0, 0], ["F", "4e", 0, 0.25, 0.332], ["F", "4e", 0, 0.25, 0.9442], ["F", "16j", 0.1908, 0.0424, 0.1222]], "relaxed_in": "r²SCAN", "starting_structure": "a calculated one from the Alexandria database"}, "values": {"sites": {"K": {"Vzz_1e21_V_per_m2": -0.51, "asymmetry": 0.43, "isotope": "39K", "quadrupole_coupling_size_MHz": 0.749, "highest_NQR_line_MHz": 0.386}, "Zn": {"Vzz_1e21_V_per_m2": -4.27, "asymmetry": 0.53, "isotope": "67Zn", "quadrupole_coupling_size_MHz": 12.6, "highest_NQR_line_MHz": 3.6}, "Ga": {"Vzz_1e21_V_per_m2": 4.24, "asymmetry": 0.23, "Vzz_axis": "towards a neighbouring F", "isotope": "69Ga", "quadrupole_coupling_size_MHz": 17.5, "highest_NQR_line_MHz": 8.83}, "F1": {"Vzz_1e21_V_per_m2": 7.04, "asymmetry": 0.82}, "F2": {"Vzz_1e21_V_per_m2": 11.7, "asymmetry": 0.26}, "F3": {"Vzz_1e21_V_per_m2": 9.49, "asymmetry": 0.48}}}, "ground_state": {"method": "r²SCAN", "program": "dft", "energy_above_hull_meV_per_atom": 22, "magnetic_order": "none"}, "notes_on_the_results": {"notes": ["By Löwdin's projections, Ga's p orbital along the axis of Vzz holds 0.37 electrons, and the two across it 0.37 each on average. These counts move charge from anions to cations, so they compare only between sites with like neighbours, and to about 0.03 electron. In our tests an imbalance of under 0.2 electron followed the gradient poorly.", "Where the asymmetry is near 1, Vzz's sign and axis say little."]}, "run_times": {"this_property": ["r²SCAN single point with electric field gradients (18 atoms, 144 k-points): 33 s on 4 vCPUs (Intel Xeon).", "r²SCAN single point (18 atoms, 144 k-points): 40 s on 4 vCPUs (Intel Xeon).", "Together these used 4.9 vCPU-minutes."]}}